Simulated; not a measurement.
{"series": "Selective deposition: a layer of SiMe₃(NHSiMe₃) [hexamethyldisilazane] on each surface", "what_changes": "the surface", "about": "These values are gathered from the members' own records, and the series may have further members that aren't given here. A pair of members is compared in the methods that have both. The methods disagree on it if two put it in opposite orders, each by more than any stated margin, and it's otherwise too close to tell if one is within that margin. Signs are counted likewise. A percentage is null where the mean size is within the margin. Agreement between methods doesn't show that they're right.", "quantities": [{"quantity": "the energy of adding the first molecule, in eV", "methods_and_checks": [{"for": ["amorphous Al₂O₃ with 7.2 OH per nm²", "amorphous HfO₂ with 6.7 OH per nm²", "amorphous SiO₂ with 4.1 OH per nm²", "methylated amorphous SiO₂ (a model of SiOCH), with 2.8 Si–CH₃ and 1.4 OH per nm²"], "about": "Plane-wave PAW DFT on slabs in the DFT code, with no zero-point terms. Learned potentials proposed the packings, r²SCAN+rVV10 relaxed them, and any other method is a single point on those. Each energy is that of its own equation, and the full layer is by our own criterion. A lower packing may exist. This method's transition states missed our check against measurements: r²SCAN+rVV10 put 18 of 19, mostly of small molecules on silicon and metals, lower against the gas than experiments do, and was off by 0.38 eV on average (76% of their mean size, or 3.7 decades in a rate at 250 °C), and rev-vdW-DF2 by 0.30 eV (59%). A second check judged r²SCAN+rVV10's mean errors by pass marks that we fixed beforehand. Its measurements are mostly of small molecules, and its desorptions mostly of weakly bound ones, near 200 K. The 55 free-energy barriers to desorption from metals were 22% off, mostly too high, which passes, but is no better than guessing one value for all (rev-vdW-DF2 was 30% off, mostly too low, and misses). Without Au and Ag r²SCAN+rVV10's error is 32%, which would miss. The 31 on bare oxides and graphite were 18% off, which passes (rev-vdW-DF2 was 29% off, and misses). The 20 prefactors of desorption were 1.5 decades off, mostly too high, which only just passes, but is no better than guessing one value for all. The 16 free-energy barriers to a first reaction on metals were 26% off, mostly too low, which misses (rev-vdW-DF2 was 26% off, mostly too low, and misses). The 14 free-energy barriers to a layer's decomposition on metals were 51% off, mostly too high, which misses, and is no better than guessing one value for all (rev-vdW-DF2 was 50% off, and misses). The worst was four times too high, in a perfect layer that left its fragments no free site, and 3 more layers gave no value. The 10 chances that a precursor reacts at a collision were 4.2 decades off, too high in 8, which misses, and is no better than guessing one value for all (rev-vdW-DF2 was 4.0 decades off, too high in 8, and misses). About half of those references are our estimates from the dose that saturates a face, whereas the calculation is for its best site. The 12 chances that H₂ or CH₄ reacts at a collision with a metal were 1.6 decades off, too high in 12, which passes (rev-vdW-DF2 was 1.0 decades off, too high in 10, and passes). The 43 full layers' densities were 27% off, which misses. On metals the outcome was right for 42 of 43 molecules that react on heating, and 18 of 27 that leave whole, which misses. Another 5 of its slowest cases hadn't ended. No rate was checked for a precursor of Mo, Ru or Hf, on a native oxide, or for any precursor on a layer. These are calculated steps on ideal slabs, and no forecast of whether or where a film grows, even where the methods agree. A rule that we built on such steps called 22 of 50 published cases of selective deposition rightly (44%), where always saying “no selectivity” gets 25."}, {"for": ["bare Cu(111)", "bare Mo(110)", "bare Ru(0001)", "bare TiN(100)"], "about": "Plane-wave PAW DFT on slabs in the DFT code, with no zero-point terms. Learned potentials proposed the packings, r²SCAN+rVV10 relaxed them, and any other method is a single point on those. Each energy is that of its own equation, and the full layer is by our own criterion. A lower packing may exist. This method's transition states missed our check against measurements: r²SCAN+rVV10 put 18 of 19, mostly of small molecules on silicon and metals, lower against the gas than experiments do, and was off by 0.38 eV on average (76% of their mean size, or 3.7 decades in a rate at 250 °C), and rev-vdW-DF2 by 0.30 eV (59%). A second check judged r²SCAN+rVV10's mean errors by pass marks that we fixed beforehand. Its measurements are mostly of small molecules, and its desorptions mostly of weakly bound ones, near 200 K. The 55 free-energy barriers to desorption from metals were 22% off, mostly too high, which passes, but is no better than guessing one value for all (rev-vdW-DF2 was 30% off, mostly too low, and misses). Without Au and Ag r²SCAN+rVV10's error is 32%, which would miss. The 31 on bare oxides and graphite were 18% off, which passes (rev-vdW-DF2 was 29% off, and misses). The 20 prefactors of desorption were 1.5 decades off, mostly too high, which only just passes, but is no better than guessing one value for all. The 16 free-energy barriers to a first reaction on metals were 26% off, mostly too low, which misses (rev-vdW-DF2 was 26% off, mostly too low, and misses). The 14 free-energy barriers to a layer's decomposition on metals were 51% off, mostly too high, which misses, and is no better than guessing one value for all (rev-vdW-DF2 was 50% off, and misses). The worst was four times too high, in a perfect layer that left its fragments no free site, and 3 more layers gave no value. The 10 chances that a precursor reacts at a collision were 4.2 decades off, too high in 8, which misses, and is no better than guessing one value for all (rev-vdW-DF2 was 4.0 decades off, too high in 8, and misses). About half of those references are our estimates from the dose that saturates a face, whereas the calculation is for its best site. The 12 chances that H₂ or CH₄ reacts at a collision with a metal were 1.6 decades off, too high in 12, which passes (rev-vdW-DF2 was 1.0 decades off, too high in 10, and passes). The 43 full layers' densities were 27% off, which misses. On metals the outcome was right for 42 of 43 molecules that react on heating, and 18 of 27 that leave whole, which misses. Another 5 of its slowest cases hadn't ended. No rate was checked for a precursor of Mo, Ru or Hf, on a native oxide, or for any precursor on a layer. The agreement is also counted without RPBE, for lack of a dispersion term. These are calculated steps on ideal slabs, and no forecast of whether or where a film grows, even where the methods agree. A rule that we built on such steps called 22 of 50 published cases of selective deposition rightly (44%), where always saying “no selectivity” gets 25."}], "members": [{"member": "amorphous Al₂O₃ with 7.2 OH per nm²", "note": "SiMe₃(NHSiMe₃) + H* → SiC₃H₉* + SiC₃H₁₁N, up to 2.7 per nm². Its own record lists a doubt.", "r²SCAN+rVV10": -0.91, "rev-vdW-DF2": -0.84, "optB88-vdW": -0.97, "HSE06-D3(BJ)": -0.97, "ωB97M-V": -0.92}, {"member": "amorphous SiO₂ with 4.1 OH per nm²", "note": "SiMe₃(NHSiMe₃) + H* → SiC₃H₉* + SiC₃H₁₁N, up to 2.8 per nm².", "r²SCAN+rVV10": -0.87, "rev-vdW-DF2": -0.81, "optB88-vdW": -0.94, "HSE06-D3(BJ)": -0.91, "ωB97M-V": -0.88}, {"member": "bare Cu(111)", "note": "SiMe₃(NHSiMe₃) → Si₂C₆H₁₈N* + ½ H₂ (scission of one of its C–H bonds), up to 2.7 per nm². Its own record lists a doubt.", "r²SCAN+rVV10": -0.26, "rev-vdW-DF2": 0.14, "optB88-vdW": 0.06, "RPBE": 1.96}, {"member": "bare Mo(110)", "note": "SiMe₃(NHSiMe₃) → SiC₃H₁₀N* + SiC₃H₉*, up to 1.3 per nm².", "r²SCAN+rVV10": -2.53, "rev-vdW-DF2": -2.29, "optB88-vdW": -2.21, "RPBE": -0.23}, {"member": "bare Ru(0001)", "note": "SiMe₃(NHSiMe₃) → Si₂C₆H₁₈N* + ½ H₂ (scission of one of its C–H bonds), up to 1.9 per nm². Its own record lists a doubt.", "r²SCAN+rVV10": -1.51, "rev-vdW-DF2": -1.16, "optB88-vdW": -1.1, "RPBE": 1.08}, {"member": "bare TiN(100)", "note": "SiMe₃(NHSiMe₃) → Si₂C₆H₁₈N* + ½ H₂ (scission of its N–H bond at the face's N), up to 1.7 per nm². Its own record lists a doubt.", "r²SCAN+rVV10": -1.01, "rev-vdW-DF2": -0.62, "optB88-vdW": -0.89, "RPBE": 1.32}, {"member": "methylated amorphous SiO₂ (a model of SiOCH), with 2.8 Si–CH₃ and 1.4 OH per nm²", "note": "SiMe₃(NHSiMe₃) + H* → SiC₃H₉* + SiC₃H₁₁N, up to 0.7 per nm². Its own record lists a doubt.", "r²SCAN+rVV10": -0.82, "rev-vdW-DF2": -0.8, "optB88-vdW": -0.92, "HSE06-D3(BJ)": -0.89, "ωB97M-V": -0.84}]}, {"quantity": "the mean energy of adding a molecule, up to the full layer, in eV", "methods_and_checks": [{"for": ["amorphous Al₂O₃ with 7.2 OH per nm²", "amorphous HfO₂ with 6.7 OH per nm²", "amorphous SiO₂ with 4.1 OH per nm²", "methylated amorphous SiO₂ (a model of SiOCH), with 2.8 Si–CH₃ and 1.4 OH per nm²"], "about": "Plane-wave PAW DFT on slabs in the DFT code, with no zero-point terms. Learned potentials proposed the packings, r²SCAN+rVV10 relaxed them, and any other method is a single point on those. Each energy is that of its own equation, and the full layer is by our own criterion. A lower packing may exist. This method's transition states missed our check against measurements: r²SCAN+rVV10 put 18 of 19, mostly of small molecules on silicon and metals, lower against the gas than experiments do, and was off by 0.38 eV on average (76% of their mean size, or 3.7 decades in a rate at 250 °C), and rev-vdW-DF2 by 0.30 eV (59%). A second check judged r²SCAN+rVV10's mean errors by pass marks that we fixed beforehand. Its measurements are mostly of small molecules, and its desorptions mostly of weakly bound ones, near 200 K. The 55 free-energy barriers to desorption from metals were 22% off, mostly too high, which passes, but is no better than guessing one value for all (rev-vdW-DF2 was 30% off, mostly too low, and misses). Without Au and Ag r²SCAN+rVV10's error is 32%, which would miss. The 31 on bare oxides and graphite were 18% off, which passes (rev-vdW-DF2 was 29% off, and misses). The 20 prefactors of desorption were 1.5 decades off, mostly too high, which only just passes, but is no better than guessing one value for all. The 16 free-energy barriers to a first reaction on metals were 26% off, mostly too low, which misses (rev-vdW-DF2 was 26% off, mostly too low, and misses). The 14 free-energy barriers to a layer's decomposition on metals were 51% off, mostly too high, which misses, and is no better than guessing one value for all (rev-vdW-DF2 was 50% off, and misses). The worst was four times too high, in a perfect layer that left its fragments no free site, and 3 more layers gave no value. The 10 chances that a precursor reacts at a collision were 4.2 decades off, too high in 8, which misses, and is no better than guessing one value for all (rev-vdW-DF2 was 4.0 decades off, too high in 8, and misses). About half of those references are our estimates from the dose that saturates a face, whereas the calculation is for its best site. The 12 chances that H₂ or CH₄ reacts at a collision with a metal were 1.6 decades off, too high in 12, which passes (rev-vdW-DF2 was 1.0 decades off, too high in 10, and passes). The 43 full layers' densities were 27% off, which misses. On metals the outcome was right for 42 of 43 molecules that react on heating, and 18 of 27 that leave whole, which misses. Another 5 of its slowest cases hadn't ended. No rate was checked for a precursor of Mo, Ru or Hf, on a native oxide, or for any precursor on a layer. These are calculated steps on ideal slabs, and no forecast of whether or where a film grows, even where the methods agree. A rule that we built on such steps called 22 of 50 published cases of selective deposition rightly (44%), where always saying “no selectivity” gets 25."}, {"for": ["bare Cu(111)", "bare Mo(110)", "bare Ru(0001)", "bare TiN(100)"], "about": "Plane-wave PAW DFT on slabs in the DFT code, with no zero-point terms. Learned potentials proposed the packings, r²SCAN+rVV10 relaxed them, and any other method is a single point on those. Each energy is that of its own equation, and the full layer is by our own criterion. A lower packing may exist. This method's transition states missed our check against measurements: r²SCAN+rVV10 put 18 of 19, mostly of small molecules on silicon and metals, lower against the gas than experiments do, and was off by 0.38 eV on average (76% of their mean size, or 3.7 decades in a rate at 250 °C), and rev-vdW-DF2 by 0.30 eV (59%). A second check judged r²SCAN+rVV10's mean errors by pass marks that we fixed beforehand. Its measurements are mostly of small molecules, and its desorptions mostly of weakly bound ones, near 200 K. The 55 free-energy barriers to desorption from metals were 22% off, mostly too high, which passes, but is no better than guessing one value for all (rev-vdW-DF2 was 30% off, mostly too low, and misses). Without Au and Ag r²SCAN+rVV10's error is 32%, which would miss. The 31 on bare oxides and graphite were 18% off, which passes (rev-vdW-DF2 was 29% off, and misses). The 20 prefactors of desorption were 1.5 decades off, mostly too high, which only just passes, but is no better than guessing one value for all. The 16 free-energy barriers to a first reaction on metals were 26% off, mostly too low, which misses (rev-vdW-DF2 was 26% off, mostly too low, and misses). The 14 free-energy barriers to a layer's decomposition on metals were 51% off, mostly too high, which misses, and is no better than guessing one value for all (rev-vdW-DF2 was 50% off, and misses). The worst was four times too high, in a perfect layer that left its fragments no free site, and 3 more layers gave no value. The 10 chances that a precursor reacts at a collision were 4.2 decades off, too high in 8, which misses, and is no better than guessing one value for all (rev-vdW-DF2 was 4.0 decades off, too high in 8, and misses). About half of those references are our estimates from the dose that saturates a face, whereas the calculation is for its best site. The 12 chances that H₂ or CH₄ reacts at a collision with a metal were 1.6 decades off, too high in 12, which passes (rev-vdW-DF2 was 1.0 decades off, too high in 10, and passes). The 43 full layers' densities were 27% off, which misses. On metals the outcome was right for 42 of 43 molecules that react on heating, and 18 of 27 that leave whole, which misses. Another 5 of its slowest cases hadn't ended. No rate was checked for a precursor of Mo, Ru or Hf, on a native oxide, or for any precursor on a layer. The agreement is also counted without RPBE, for lack of a dispersion term. These are calculated steps on ideal slabs, and no forecast of whether or where a film grows, even where the methods agree. A rule that we built on such steps called 22 of 50 published cases of selective deposition rightly (44%), where always saying “no selectivity” gets 25."}], "members": [{"member": "amorphous Al₂O₃ with 7.2 OH per nm²", "note": "SiMe₃(NHSiMe₃) + H* → SiC₃H₉* + SiC₃H₁₁N, up to 2.7 per nm². Its own record lists a doubt.", "r²SCAN+rVV10": -0.88, "rev-vdW-DF2": -0.79, "optB88-vdW": -0.95, "HSE06-D3(BJ)": -0.94, "ωB97M-V": -0.93}, {"member": "amorphous SiO₂ with 4.1 OH per nm²", "note": "SiMe₃(NHSiMe₃) + H* → SiC₃H₉* + SiC₃H₁₁N, up to 2.8 per nm².", "r²SCAN+rVV10": -0.74, "rev-vdW-DF2": -0.69, "optB88-vdW": -0.85, "HSE06-D3(BJ)": -0.79, "ωB97M-V": -0.78}, {"member": "bare Cu(111)", "note": "SiMe₃(NHSiMe₃) → Si₂C₆H₁₈N* + ½ H₂ (scission of one of its C–H bonds), up to 2.7 per nm². Its own record lists a doubt.", "r²SCAN+rVV10": -0.14, "rev-vdW-DF2": 0.13, "optB88-vdW": -0.08, "RPBE": 1.87}, {"member": "bare Mo(110)", "note": "SiMe₃(NHSiMe₃) → SiC₃H₁₀N* + SiC₃H₉*, up to 1.3 per nm².", "r²SCAN+rVV10": -2.45, "rev-vdW-DF2": -2.25, "optB88-vdW": -2.27, "RPBE": -0.09}, {"member": "bare Ru(0001)", "note": "SiMe₃(NHSiMe₃) → Si₂C₆H₁₈N* + ½ H₂ (scission of one of its C–H bonds), up to 1.9 per nm². Its own record lists a doubt.", "r²SCAN+rVV10": -1.29, "rev-vdW-DF2": -1.02, "optB88-vdW": -1.08, "RPBE": 1.18}, {"member": "bare TiN(100)", "note": "SiMe₃(NHSiMe₃) → Si₂C₆H₁₈N* + ½ H₂ (scission of its N–H bond at the face's N), up to 1.7 per nm². Its own record lists a doubt.", "r²SCAN+rVV10": -1.19, "rev-vdW-DF2": -0.81, "optB88-vdW": -1.16, "RPBE": 1.51}, {"member": "methylated amorphous SiO₂ (a model of SiOCH), with 2.8 Si–CH₃ and 1.4 OH per nm²", "note": "SiMe₃(NHSiMe₃) + H* → SiC₃H₉* + SiC₃H₁₁N, up to 0.7 per nm². Its own record lists a doubt.", "r²SCAN+rVV10": -0.82, "rev-vdW-DF2": -0.8, "optB88-vdW": -0.92, "HSE06-D3(BJ)": -0.89, "ωB97M-V": -0.84}]}]}